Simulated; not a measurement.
{"formula": "GdBi2O4Cl", "space_group": "P4/mmm", "property": "dielectric response", "method": {"name": "r²SCAN finite displacements for the vibrations and the Born charges, by forces and Berry phases, and PBEsol perturbation theory for the electronic permittivity, at 0 K, in its magnetic order", "program": "dft", "known_error": "In our tests on magnetic insulators, nearly all with a U, PBEsol's electronic permittivity on its own structures was typically 17% above the measured one (17 crystals, whose mean errors ran from 5 to 40%), and in CrN, where it stood in as it does here, both permittivities were about 35% above those of one measured film."}, "notes": ["The indices and the reflectance, at normal incidence, hold well below the gap and above the vibrations, and the polarisability is by Clausius and Mossotti's relation. A single permittivity is a mean over directions, and the single index and the reflectance follow from the mean electronic permittivity. The principal indices are listed lowest first, and the birefringence is their spread.", "Tensors have x along a and y in the plane of a and b, and a Born tensor is that of the atom at its site's listed position, with a row for each direction of the field.", "The listed frequencies are harmonic, at Γ and transverse, with each degenerate set given once. Stability away from Γ wasn't calculated.", "The values leave out spin–orbit coupling.", "The remaining notes are on the crystal's structure and ground state.", "The gap in r²SCAN is typically 20 to 30% too narrow, by our tests.", "With spin–orbit coupling a gap in r²SCAN is usually too narrow, so it needn't be nearer the real one than the gap without.", "r²SCAN can choose the wrong magnetic order, or give one to a crystal that really has none."], "caution": "Some of these results are doubtful; see the notes after them.", "values": {"static_permittivity": 26.8, "electronic_permittivity": 5.76, "ionic_permittivity": 21.1, "refractive_index": 2.4, "principal_refractive_indices": [2.298, 2.451, 2.451], "birefringence": 0.153, "reflectance_below_the_gap": 0.17, "electronic_polarisability_Å3_per_formula_unit": 19.9, "static_permittivity_tensor": [[31.9, 0, 0], [0, 31.9, 0], [0, 0, 16.8]], "electronic_permittivity_tensor": [[6.01, 0, 0], [0, 6.01, 0], [0, 0, 5.28]], "born_charges_e": [{"site": "Gd", "mean": 4.17, "tensor": [[3.77, 0, 0], [0, 3.77, 0], [0, 0, 4.98]]}, {"site": "Bi", "mean": 4.25, "tensor": [[5.03, 0, 0], [0, 5.03, 0], [0, 0, 2.7]]}, {"site": "O", "mean": -2.7, "tensor": [[-3.77, 0, 0], [0, -2.19, 0], [0, 0, -2.13]]}, {"site": "Cl", "mean": -1.87, "tensor": [[-1.89, 0, 0], [0, -1.89, 0], [0, 0, -1.84]]}], "infrared_active_frequencies_cm-1": [88, 107, 108, 199, 272, 426, 455], "permittivity_that_each_adds": [9.7, 3.07, 0.0, 0.0, 7.2, 0.78, 0.33], "other_optical_frequencies_cm-1": [56, 123, 277, 314, 419, 460, 540], "highest_polar_longitudinal_frequency_cm-1": 523}, "structure": {"cell": {"a": 3.885, "c": 9.02}, "sites": [["Gd", "1a", 0, 0, 0], ["Bi", "2h", 0.5, 0.5, 0.2787], ["O", "4i", 0, 0.5, 0.157], ["Cl", "1b", 0, 0, 0.5]], "relaxed_in": "r²SCAN", "starting_structure": "a measured one from the Crystallography Open Database"}, "ground_state": {"method": "r²SCAN", "program": "dft", "energy_above_hull_meV_per_atom": 0, "magnetic_order": "antiferromagnetic"}, "notes_on_the_results": {"notes": ["Perturbation theory here doesn't take r²SCAN with spin, so the electronic permittivity is PBEsol's, on the same structure. HSE06 gave no electronic permittivity. The response to a field didn't converge with the k-points of our usual mesh, and no finer one was run. So PBEsol stood in for HSE06. In our tests PBEsol+U's value was 8 to 34% above HSE06's in seven magnets, and 81% in one with a narrow gap, so it doesn't compare well with another crystal's in HSE06.", "Of the 21.1 that the ions add to the mean permittivity, 9.70 comes from the vibration at 88 cm⁻¹ (kinetic energy 83% Cl and 15% Bi), 7.20 from that at 272 cm⁻¹ (89% O) and 3.07 from that at 107 cm⁻¹ (87% Cl and 12% Gd). The polar vibrations' mean frequency, weighted by what each adds and taken over inverse squares, is 114 cm⁻¹.", "The lowest optical vibration's kinetic energy is 96% Bi, and the highest one's 96% O.", "The structure's symmetry forbids piezoelectricity.", "For comparison, the crystal was relaxed again and calculated wholly in PBEsol. Its volume there is 2.5% smaller. Its gap on the k-mesh is then 1.05 eV. That gives a mean electronic permittivity of 5.89 and a static one of 26.9, with the lowest vibration at 55 cm⁻¹. That relaxation, and any run in PBEsol with phonons or Berry phases, count in this record's times, but not in its values.", "A separate calculation in HSE06, on the structure that is given, and free to go on to a finer k-mesh, gave a mean electronic permittivity of 4.90."]}, "run_times": {"this_property": ["r²SCAN finite-difference Γ-point phonons with their ground state (16 atoms, 75 k-points, spin-polarised): 2.0 min on 16 vCPUs (AMD EPYC).", "r²SCAN single point with Berry-phase polarisation, 11 runs (16 atoms, 6×6×6 k-mesh, spin-polarised): 10 to 65 s each on 16 vCPUs (AMD EPYC), summing to 5.5 min.", "HSE06 single point (16 atoms, 25 k-points, spin-polarised): 20 s on 16 vCPUs (AMD EPYC).", "HSE06 DFPT permittivity and Born charges with their ground state (16 atoms, 25 k-points, spin-polarised): 10 min on 32 vCPUs (AMD EPYC).", "PBEsol single point (16 atoms, 36 k-points, spin-polarised): 10 s on 4 vCPUs (AMD EPYC).", "PBEsol single point (16 atoms, 147 k-points, spin-polarised): 15 s on 4 vCPUs (AMD EPYC).", "PBEsol single point with band energies (16 atoms, 147 k-points, bands at 49 k-points, spin-polarised): 8 s on 16 vCPUs (AMD EPYC).", "PBEsol single point with band energies (16 atoms, 147 k-points, bands at 14 k-points, spin-polarised): 18 s on 4 vCPUs (AMD EPYC).", "PBEsol DFPT permittivity and Born charges with their ground state (16 atoms, 100 k-points, further k-points of its own for the field's response, spin-polarised): 58 s on 16 vCPUs (AMD EPYC).", "PBEsol relaxation (16 atoms, 36 k-points, spin-polarised, 6 steps): 17 s on 4 vCPUs (AMD EPYC).", "PBEsol relaxation (16 atoms, 147 k-points, spin-polarised, 2 steps): 9 s on 16 vCPUs (AMD EPYC).", "PBEsol single point with band energies (16 atoms, 147 k-points, bands at 49 k-points, spin-polarised): 18 s on 16 vCPUs (AMD EPYC).", "PBEsol single point with band energies (16 atoms, 147 k-points, bands at 4 k-points, spin-polarised): 17 s on 4 vCPUs (AMD EPYC).", "PBEsol DFPT Γ-point phonons, permittivity and Born charges with their ground state (16 atoms, 100 k-points, further k-points of its own for the field's response, spin-polarised): 1.8 min on 16 vCPUs (AMD EPYC).", "Together these used 8.4 vCPU-hours."]}}